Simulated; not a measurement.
{"formula": "V3SeCl7", "space_group": "Cm", "property": "relaxed structure and formation energy", "method": {"name": "r²SCAN+U+rVV10 (U = 1 eV on V)", "program": "dft", "known_error": "On oxides and halides with a U in our tests, it missed measured formation enthalpies by 0.03 eV per atom and volumes by 2% on average. Its competing phases and elements may have used any of our builds. Put on one zero, their energies agreed within 0.13 meV per atom in nine of ten, but about one magnetic run in fifty ended in another state."}, "notes": ["A learned potential took the relaxation's first steps, and DFT finished it. No distortion of lower symmetry was looked for, except any that an order of spins or orbitals brings, so the crystal may be unstable against one.", "The hull is built from a list of measured and predicted phases of these elements, in the same method. Most of those were relaxed by a learned potential and then loosely by DFT, which in a few left the potential's cell as it was.", "The energies of the metals with a U, and of O₂, F₂ and Cl₂, each have a shift that is fitted to measured formation enthalpies.", "A label such as V1 counts that element's sites, in the structure's order.", "The formation energy is relative to V's fitted energy, trigonal Se and Cl₂'s fitted energy.", "Its gap is called direct or indirect in the zone of the magnetic cell, which is twice as large as the crystal's primitive cell and folds its bands.", "In our tests on five chlorides and bromides, the gap in r²SCAN with a U was up to 1.5 eV too narrow.", "r²SCAN+U+rVV10 can choose the wrong magnetic order, or give one to a crystal that really has none.", "With a U, an order of the d orbitals can distort a crystal far more than it really does."], "caution": "Some of these results are doubtful; see the notes after them.", "structure": {"cell": {"a": 12.26, "b": 6.966, "c": 5.841, "beta": 90.58}, "sites": [["V", "2a", 0, 0, 0], ["V", "4b", 0.2449, 0.2412, 0.9955], ["Se", "2a", 0.1635, 0, 0.737], ["Cl", "2a", 0.324, 0, 0.2339], ["Cl", "2a", 0.6675, 0, 0.7797], ["Cl", "2a", 0.8299, 0, 0.2408], ["Cl", "4b", 0.0829, 0.2408, 0.2287], ["Cl", "4b", 0.411, 0.2591, 0.7809]], "relaxed_in": "r²SCAN+U+rVV10 (U = 1 eV on V)", "before_relaxation": {"source": "a calculated one, made by putting other elements into a structure from the Materials Project or the Crystallography Open Database and relaxing it with the learned potential PET-OMat", "space_group": "P3m1", "cell": {"a": 6.96, "c": 6.333}, "sites": [["V", "3d", 0.1545, 0.8455, 0], ["Se", "1a", 0, 0, 0.2559], ["Cl", "1b", "1/3", "2/3", 0.7879], ["Cl", "3d", 0.4944, 0.5056, 0.1971], ["Cl", "3d", 0.8401, 0.1599, 0.7751]]}}, "values": {"formation_energy_eV_per_atom": -1.367, "energy_above_hull_meV_per_atom": 63, "band_gap_eV": 1.08, "gap_is_direct": true, "least_direct_gap_eV": 1.08, "density_g_per_cm3": 3.2, "volume_Å3_per_atom": 22.68, "magnetic_order": "antiferromagnetic", "kind_of_order_is_decided_in_this_method": true, "net_moment_μB_per_formula_unit": 0.0, "dimensions_of_bonding": 2, "is_polar": true, "nearest_neighbours_Å": {"V–Cl": 2.37, "V–Se": 2.46}, "neighbours": {"V1 and V2": "5 Cl at 2.37 to 2.53 Å and 1 Se at 2.46 to 2.54 Å [VCl₅Se octahedron, angles 85 to 93°]", "Se": "3 V (2 at 2.46 and 1 at 2.54 Å)", "Cl1, Cl2, Cl4 and Cl5": "2 V at 2.37 to 2.42 Å (90 to 98° apart)", "Cl3": "3 V (2 at 2.52 and 1 at 2.53 Å)"}, "shortest_distances_of_other_pairs_Å": {"V–V": 3.36}, "lowest_mixture_of_other_formulas": [{"formula": "VCl2", "space_group": "P-3m1", "share_of_atoms": 0.545, "formation_energy_eV_per_atom": -1.623, "structure_is_from": "the Materials Project"}, {"formula": "VCl3", "space_group": "P-1", "share_of_atoms": 0.364, "formation_energy_eV_per_atom": -1.498, "structure_is_from": "the Materials Project"}, {"formula": "Se", "share_of_atoms": 0.091}], "energy_above_that_mixture_meV_per_atom": 63}, "notes_on_the_results": {"notes": ["The crystal's relaxation began in space group P3m1 with 11 atoms in the primitive cell, and didn't keep that symmetry.", "Through its 1 Se and 5 Cl, each V shares edges with 4 V.", "The strongest bonds, judged by their lengths, form layers, and the shortest contact between those is Se–Cl at 3.54 Å.", "Another structure of this formula, one from Alexandria in space group P3m1, lies 1 meV per atom above the crystal, which counts as a tie, and has nearly the same volume.", "Occupations of the d shells' natural orbitals, out of 1 for each spin, with U = 1 eV on V: V2, majority 0.99, 0.97, 0.35, 0.27, 0.16 and minority 0.26, 0.22, 0.09, 0.07, 0.06; V1, majority 0.99, 0.98, 0.33, 0.28, 0.16 and minority 0.25, 0.24, 0.10, 0.07, 0.06.", "The electrons with a U may settle in several states, and this is the lowest that a search found in this cell. The orbitals with a U have less symmetry than the starting structure, and the atoms were free to follow."]}, "run_times": {"relaxation_and_ground_state": ["r²SCAN+U+rVV10 single point, 15 runs: from 5 s (11 atoms, 36 k-points, light settings) to 69 s (22 atoms, 18 k-points, spin-polarised, light settings) on 4 vCPUs, summing to 6.7 min.", "r²SCAN+U+rVV10 single point, 7 runs (spin-polarised, light settings): from 12 s (22 atoms, 18 k-points) to 35 s (44 atoms, 12 k-points) on 16 vCPUs (Intel Xeon), summing to 2.5 min.", "r²SCAN+U+rVV10 single point, 2 runs (22 atoms, 72 k-points, spin-polarised, light settings): 4 s each on one H100 GPU.", "r²SCAN+U+rVV10 search for the lowest filling of the orbitals, 2 runs (spin-polarised, light settings): 1.7 min (22 atoms, 8 k-points) and 1.8 min (11 atoms, 18 k-points) on 4 vCPUs (Intel Xeon).", "r²SCAN+U+rVV10 relaxation, 6 runs (spin-polarised): from 27 s (11 atoms, 80 k-points, 2 steps) to 3.0 min (22 atoms, 24 k-points, 9 steps) on 4 vCPUs, summing to 8.1 min.", "r²SCAN+U+rVV10 relaxation, 4 runs (spin-polarised): from 28 s (22 atoms, 24 k-points, 2 steps) to 1.7 min (22 atoms, 90 k-points, 2 steps) on 16 vCPUs, summing to 4.8 min.", "r²SCAN+U+rVV10 relaxation (22 atoms, 24 k-points, spin-polarised, 8 steps): 8 s on one H100 GPU.", "r²SCAN+U+rVV10 single point with band energies (22 atoms, 90 k-points, bands at 74 k-points, spin-polarised): 44 s on 16 vCPUs (AMD EPYC).", "r²SCAN+U+rVV10 single point with band energies (22 atoms, 90 k-points, bands at 32 k-points, spin-polarised): 80 s on 4 vCPUs (AMD EPYC 9R45).", "Together these used 3.5 vCPU-hours and 16 s of an H100."]}}